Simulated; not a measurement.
{"formula": "Ca3Sc2Si3O12", "space_group": "Ia-3d", "property": "band gap under pressure", "method": {"name": "r²SCAN, from cells of slightly less and more volume with the shape and atoms relaxed, at 0 K", "program": "dft", "known_error": "In our tests of r²SCAN on nine mostly stiff crystals without moments, the gap's dE/d ln V was on average 1.0 eV from the measured one and its dE/dP 7 meV per GPa, though a soft crystal's error per GPa can be many times that."}, "notes": ["The remaining notes are on the crystal's structure and ground state.", "The gap in r²SCAN is typically 20 to 30% too narrow, by our tests."], "structure": {"cell": {"a": 12.242}, "sites": [["Ca", "24c", 0.125, 0, 0.25], ["Sc", "16a", 0, 0, 0], ["Si", "24d", 0.375, 0, 0.25], ["O", "96h", 0.0402, 0.0504, 0.6586]], "relaxed_in": "r²SCAN", "starting_structure": "a measured one from the Crystallography Open Database"}, "values": {"gap_slope_with_pressure_meV_per_GPa": 32.0, "gap_slope_with_log_volume_eV": -4.61, "least_direct_gap_slope_with_log_volume_eV": -4.61, "hydrostatic_bulk_modulus_GPa": 144}, "ground_state": {"method": "r²SCAN", "program": "dft", "energy_above_hull_meV_per_atom": 0, "band_gap_eV": 4.77, "magnetic_order": "none"}, "notes_on_the_results": {"notes": ["With 2% less and more volume (steps of 0.02 in ln V), and the shape and atoms relaxed, the pressure changes by +3.01 and −2.76 GPa, which is a bulk modulus of 144 GPa.", "The r²SCAN gap changes by +91 meV when squeezed and by −93 meV when stretched, so dE/d ln V is −4.61 eV and dE/dP is 32.0 meV per GPa.", "The gap stays direct, so the least direct gap has nearly the same slope."]}, "run_times": {"this_property": ["r²SCAN relaxation in a fixed cell, 3 runs (80 atoms, 4×4×4 k-mesh): from 29 s (2 steps) to 60 s (4 steps) on 16 vCPUs (AMD EPYC), summing to 2.2 min.", "r²SCAN single point with band energies, 6 runs (80 atoms, 3×3×3 k-mesh, bands at 16 k-points): 26 to 34 s each on 16 vCPUs (AMD EPYC), summing to 3.1 min.", "Together these used 85 vCPU-minutes."]}}